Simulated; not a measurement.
{"formula": "TlInSe2", "space_group": "I4/mcm", "property": "relaxed structure and ground state", "method": {"name": "SCAN", "program": "VASP 6.6.1", "in_general": "The crystal is relaxed with density functional theory in VASP, a plane-wave PAW code, using SCAN, a meta-GGA functional, with spin. DFT starts from a learned potential's guess (PET-MAD or PET-OMat) where that lies near the starting structure, and from the starting structure too where the guess goes far. A few collinear magnetic orders are tried wherever a moment survives, and the relaxation keeps the starting symmetry unless such an order lowers it. All this is at 0 K, for perfectly ordered crystals, without zero-point energy, spin–orbit coupling, a Hubbard U or long-range dispersion forces. VASP gives the energies, forces and stresses, and our own optimiser moves the atoms and the cell, with the stress corrected for the finite cutoff.", "caveats": ["Spin–orbit coupling, which is left out, may narrow or close this gap. In our tests on 202 insulators with thallium, pooled over methods from PBE and r²SCAN to hybrids and G₀W₀, it took 0.15 eV off the gap in the median, and up to 1.0."]}, "structure": {"cell": {"a": 8.144, "c": 6.882}, "sites": [["Tl", "4a", 0, 0, 0.25], ["In", "4b", 0, 0.5, 0.25], ["Se", "8h", 0.1716, 0.6716, 0]], "relaxed_in": "SCAN", "starting_structure": "a measured one from the Crystallography Open Database", "before_relaxation": {"space_group": "I4/mcm", "cell": {"a": 8.064, "c": 6.833}, "sites": [["Tl", "4a", 0, 0, 0.25], ["In", "4b", 0, 0.5, 0.25], ["Se", "8h", 0.174, 0.674, 0]]}}, "values": {"volume_Å3_per_atom": 28.53, "density_g_per_cm3": 6.94, "formation_energy_eV_per_atom": -0.607, "band_gap_eV": 0.95, "least_direct_gap_eV": 0.95, "magnetic_order": "none"}, "measured": ["Measured at an unlisted temperature: a = 8.064 Å and c = 6.833 Å (Banys et al., Materials Letters 9, 269, 1990; COD 1537727). The relaxed volume is 2.7% larger. In the measured cell, the relaxed fractional coordinates put every atom within 0.03 Å of its measured place."], "notes_on_the_results": {"notes": ["Relaxed TlInSe₂: space group I4/mcm, 8 atoms in the primitive cell, 28.53 Å³ per atom, 6.94 g/cm³", "Neighbours: Tl has 2 Tl at 3.44 Å and 8 Se at 3.47 Å [TlSe₈ square antiprism]. In has 4 Se at 2.62 Å [InSe₄ tetrahedron, angles 98 to 116°]. Se has 2 In at 2.62 Å (82° apart) and 4 Tl at 3.47 Å. The shortest In–In distance is 3.44 Å.", "Formation energy: −0.607 eV per atom, from hcp Tl (space group P6_3/mmc), tetragonal In (space group I4/mmm) and trigonal Se (space group P3_121).", "Magnetism: no moments survive from a start with parallel spins.", "Band gap (SCAN): 0.95 eV, direct, at the zone-boundary point k = (1, 0, 0). Spin–orbit coupling, which is left out, may narrow or close this gap. In our tests on 202 insulators with thallium, pooled over methods from PBE and r²SCAN to hybrids and G₀W₀, it took 0.15 eV off the gap in the median, and up to 1.0. Here k is in the reciprocal axes of the conventional cell."]}, "run_times": {"this_calculation": ["VASP, SCAN single point (8 atoms, 3×3×3 k-mesh, spin-polarised, light settings): 3.5 min on 4 vCPUs (AMD EPYC).", "The learned potential PET-OMat, finite-difference Hessian to precondition DFT's relaxation, 2 runs (8 atoms): 8 to 9 s each on 4 vCPUs (AMD EPYC).", "VASP, SCAN relaxation (8 atoms, 3×3×3 k-mesh, 3 steps): 7.0 min on 4 vCPUs (AMD EPYC).", "VASP, SCAN relaxation (8 atoms, 5×5×5 k-mesh, 3 steps): 4.6 min on 16 vCPUs (AMD EPYC).", "VASP, SCAN single point with band energies (8 atoms, 45 k-points, bands at 39 k-points): 11 min on 4 vCPUs (AMD EPYC).", "Together these used 2.7 vCPU-hours."]}}